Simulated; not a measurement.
{"series": "Al(CH2CHCH2)(C2H5)*, on the clean faces of conductors", "what_changes": "the face", "about": "These values are gathered from the members' own records, and the series may have further members that aren't given here. A pair of members is compared in the methods that have both. The methods disagree on it if two put it in opposite orders, each by more than any stated margin, and it's otherwise too close to tell if one is within that margin. Signs are counted likewise. A percentage is null where the mean size is within the margin. Agreement between methods doesn't show that they're right.", "quantities": [{"quantity": "the energy of Al(solid) + 5 CH4(g) → Al(CH2CHCH2)(C2H5)* + 5 H2(g), in eV", "methods_and_checks": ["Plane-wave PAW DFT. rev-vdW-DF2 made the structures and vibrations, from starts that learned potentials proposed, and r²SCAN+rVV10, optB88-vdW and RPBE are single points on those structures. optB88-vdW is close kin to rev-vdW-DF2, so their agreement shows little, and RPBE has no dispersion, so it binds large fragments too weakly. A star marks what is adsorbed. Each fragment is alone in its cell on a clean face, where a film that grows is crowded and rough. Energies are electronic, with no zero-point energy unless they say so. Against 9 binding energies of H, O and small molecules on Ru, Rh and Ir, derived from measurements, the mean absolute error was 0.33 eV (29% of the mean size) in rev-vdW-DF2, 0.49 (43%) in r²SCAN+rVV10, 0.33 (29%) in optB88-vdW and 0.29 (25%) in RPBE. In rev-vdW-DF2, all of them were too strong. RPBE's error is mostly that of NH₃ and two alkanes, which it binds too weakly or not at all. In rev-vdW-DF2, 7 differences between them of over 0.2 eV (0.61 on average) were 25% off, and 100% had the right sign. So rev-vdW-DF2 missed our pass mark (0.2 eV and 25%, with differences under 50% off and 85% right in sign). Trends between faces are barely tested. No measured case had a halogen, a precursor or a large ligand, or was on Mo or a compound. In all 26 whole reactions that were checked against tabulated enthalpies (of metal halides, carbonyls and RuO₄), all four methods put the way from the gaseous precursor to the film too far uphill, by a mean 1.6 to 1.9 eV a molecule (47% to 57% of the mean size). Their spread doesn't show this error, and how it's shared among the steps is unknown."], "members": [{"member": "CoAl(110)", "rev-vdW-DF2": 2.01, "r²SCAN+rVV10": 2.2, "optB88-vdW": 1.99, "RPBE": 3.74}, {"member": "IrAl(110)", "rev-vdW-DF2": 1.89, "r²SCAN+rVV10": 2.02, "optB88-vdW": 1.84, "RPBE": 3.63}, {"member": "NiAl(100)", "note": "In DFT 1 of its 5 starts didn't stay whole, and the lowest of those became Al(C2H5)* + CH2CHCH2*, so this minimum may be a high and short-lived one, whose energy is no guide to how strongly the face binds it.", "rev-vdW-DF2": 2.25, "r²SCAN+rVV10": 2.61, "optB88-vdW": 2.04, "RPBE": 3.72}, {"member": "NiAl(110)", "rev-vdW-DF2": 3.28, "r²SCAN+rVV10": 3.64, "optB88-vdW": 3.07, "RPBE": 4.77}, {"member": "Ni₂Al₃(10-11)", "rev-vdW-DF2": 2.82, "r²SCAN+rVV10": 3.19, "optB88-vdW": 2.61, "RPBE": 4.25}, {"member": "RhAl(110)", "rev-vdW-DF2": 2.32, "r²SCAN+rVV10": 2.57, "optB88-vdW": 2.27, "RPBE": 4.03}], "agreement": {"margin": 0.05, "all methods but RPBE": {"on_each_member's_sign": {"agree": 6, "disagree": 0}, "on_each_pair's_order": {"agree": 13, "disagree": 0, "too_close_to_tell": 2}}, "all methods": {"on_each_member's_sign": {"agree": 6, "disagree": 0}, "on_each_pair's_order": {"agree": 13, "disagree": 0, "too_close_to_tell": 2}}, "r²SCAN+rVV10 against rev-vdW-DF2": {"on_each_member's_sign": {"agree": 6, "disagree": 0}, "on_each_pair's_order": {"agree": 14, "disagree": 0, "too_close_to_tell": 1}, "mean_difference": 0.277, "mean_absolute_difference_as_percent_of_the_mean_size": 11.4, "mean_absolute_difference_in_changes_between_members_as_percent_of_their_mean_size": 19.3}, "optB88-vdW against rev-vdW-DF2": {"on_each_member's_sign": {"agree": 6, "disagree": 0}, "on_each_pair's_order": {"agree": 14, "disagree": 0, "too_close_to_tell": 1}, "mean_difference": -0.125, "mean_absolute_difference_as_percent_of_the_mean_size": 5.1, "mean_absolute_difference_in_changes_between_members_as_percent_of_their_mean_size": 16.8}, "RPBE against rev-vdW-DF2": {"on_each_member's_sign": {"agree": 6, "disagree": 0}, "on_each_pair's_order": {"agree": 14, "disagree": 0, "too_close_to_tell": 1}, "mean_difference": 1.59, "mean_absolute_difference_as_percent_of_the_mean_size": 65.7, "mean_absolute_difference_in_changes_between_members_as_percent_of_their_mean_size": 27.0}}}]}